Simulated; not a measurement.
{"formula": "CrRh2Pt", "space_group": "P4/mmm", "property": "magnetic ground state among collinear orders", "method": {"name": "r²SCAN", "program": "dft", "known_error": "On metals of V to Ni other than oxides and halides in our tests, it told rightly whether a magnet has a net moment or is an antiferromagnet in 82 of 96, made strong magnets' net moments 14% too large on average, and gave moments to 13 of 22 that have no magnetic order. Its competing phases and elements may have used any of our builds. Put on one zero, their energies agreed within 0.13 meV per atom in nine of ten, but about one magnetic run in fifty ended in another state."}, "notes": ["The moments are spins alone, and a site's is that within a sphere whose radius is about 0.4 of its atom's shortest bond.", "The values with spin–orbit coupling rest on a further run, with no atom moved and the spins started along c. All the others leave it out.", "r²SCAN puts the magnetic metals Cr, Fe and Co too low in energy beside many of their compounds, so one that has been made can seem unstable, most of all where that element is among its competing phases.", "Plain r²SCAN's moments in the antiferromagnetic metals that we tested were about right where the measured ones are large, but 1 to 2 μB too high where those are about 2 μB or less. Plain r²SCAN also gives moments, small or large, to many metals that have no magnetic order."], "caution": "Some of these results are doubtful; see the notes after them.", "values": {"magnetic_order": "antiferromagnetic", "kind_of_order_is_decided_in_this_method": true, "net_moment_μB_per_formula_unit": 0.0, "site_moments_μB": {"Cr": [2.93, -2.93]}, "with_spin_orbit": {"sizes_of_spin_moments_μB": {"Cr": 2.96}}, "without_it_on_the_same_k_points": {"sizes_of_spin_moments_μB": {"Cr": 2.97}}, "list_of_orders": [{"order": "the ground state's order (spins opposed in all of the Cr–Cr pairs at 3.82 Å)", "energy_meV_per_magnetic_atom": -28}, {"order": "parallel spins", "energy_meV_per_magnetic_atom": 0}, {"order": "spins opposed in 1/3 of the Cr–Cr pairs at 3.82 Å", "energy_meV_per_magnetic_atom": 104}, {"order": "spins opposed in 2/3 of the Cr–Cr pairs at 3.82 Å", "energy_meV_per_magnetic_atom": 147}]}, "structure": {"cell": {"a": 3.829, "c": 3.818}, "sites": [["Cr", "1a", 0, 0, 0], ["Rh", "2e", 0, 0.5, 0.5], ["Pt", "1c", 0.5, 0.5, 0]], "relaxed_in": "r²SCAN", "starting_structure": "a calculated one from the Alexandria database"}, "ground_state": {"method": "r²SCAN", "program": "dft", "energy_above_hull_meV_per_atom": 1}, "notes_on_the_results": {"notes": ["By their coarse meshes of k-points, the list's energies can be several meV off.", "Spins are opposed in all of the Cr–Cr pairs at 3.83 Å and in none at 5.41 Å. The spins form alternating (111) layers, 2.2 Å apart.", "This is the lowest state found from eight collinear starts. The list's distances and energies, per Cr, are from rougher runs with fewer k-points, on the structure relaxed from parallel spins. With the two compared states relaxed and with the full k-points, this state lies 34 meV per Cr below parallel spins. The list leaves out further states, from +116 up."]}}